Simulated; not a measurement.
{"formula": "Pr2SiO4Te", "space_group": "Pbcm", "property": "elastic stiffness", "method": {"name": "r²SCAN, from the stresses under strains of about 1% with the atoms relaxed, at 0 K", "program": "our DFT code", "known_error": "In our tests of r²SCAN on semiconductors and insulators without moments, the bulk modulus was typically 6% from the measured one (167 crystals), and the shear modulus 4%, mostly too high (57)."}, "notes": ["The constants are the independent ones, in Voigt's notation, with x along a and y in the plane of a and b.", "The first three moduli are a polycrystal's, as Hill's means of Reuss's and Voigt's bounds, and they give the sound speeds and the Debye temperature. The hydrostatic bulk modulus is a single crystal's, in the limit of zero pressure. The minimum conductivity is Cahill's estimate of what vibrations alone would carry in the same solid fully disordered, at high temperature, and isn't the crystal's.", "An elastically stable crystal can still have unstable vibrations.", "With 4f held in the core, any softening from those electrons' order or their response to a strain is left out. In our tests on 19 such crystals of trivalent lanthanides, eight of them elements, the bulk modulus was typically 4% from the measured one.", "The values leave out spin–orbit coupling.", "The remaining notes are on the crystal's structure and ground state.", "Pr is calculated as trivalent, with its 4f electrons held in the core, so their moment and levels are left out. Its PAW file is pslibrary's, regenerated with an added f projector that was set by agreement with VASP.", "Pr's filled 4f level can really lie above the anions' bands, and narrow the gap greatly.", "The gap in r²SCAN is usually too narrow, unless a real 4f level lies inside it.", "The ground state's values with spin–orbit coupling are our DFT code's without it, plus the changes that VASP finds in r²SCAN, since our DFT code can't add it with our PAW files that hold 4f electrons in the core."], "values": {"bulk_modulus_GPa": 114, "shear_modulus_GPa": 54.4, "young_modulus_GPa": 141, "poisson_ratio": 0.29, "elastically_stable": true, "elastic_constants_GPa": {"C11": 220, "C12": 88.0, "C13": 67.3, "C22": 172, "C23": 71.0, "C33": 185, "C44": 55.4, "C55": 50.7, "C66": 50.8}, "density_g_per_cm3": 6.34, "hydrostatic_bulk_modulus_GPa": 113, "bulk_modulus_bounds_GPa": [113, 114], "shear_modulus_bounds_GPa": [53.9, 54.8], "universal_anisotropy_index": 0.09, "bulk_over_shear_modulus": 2.09, "young_moduli_along_x_y_z_GPa": [169, 125, 150], "linear_compressibilities_along_x_y_z_per_TPa": [2.21, 3.3, 3.33], "longitudinal_sound_speed_km_per_s": 5.42, "transverse_sound_speed_km_per_s": 2.93, "mean_sound_speed_km_per_s": 3.27, "debye_temperature_K": 383, "minimum_lattice_thermal_conductivity_W_per_m_K": 0.97}, "measured": ["Measured on Pr2SiO4Te (β, monoclinic): density 5.981 g/cm³ (single crystal, calculated from X-ray cell).", "Measured on Pr2SiO4Te (α, orthorhombic): density 6.449 g/cm³ (single crystal, calculated from X-ray cell)."], "structure": {"cell": {"a": 6.373, "b": 7.293, "c": 11.302}, "sites": [["Pr", "4c", 0.1115, 0.25, 0], ["Pr", "4d", 0.3877, 0.5405, 0.25], ["Si", "4c", 0.6127, 0.25, 0], ["O", "8e", 0.234, 0.5794, 0.0356], ["O", "8e", 0.453, 0.2289, 0.614], ["Te", "4d", 0.0976, 0.9259, 0.25]], "relaxed_in": "r²SCAN", "starting_structure": "a measured one from the Crystallography Open Database"}, "ground_state": {"method": "r²SCAN", "program": "our DFT code", "energy_above_hull_meV_per_atom": 0, "magnetic_order_without_4f_moments": "none"}, "run_times": {"this_property": ["Our DFT code, r²SCAN relaxation in a fixed cell for the elastic constants, 7 runs (32 atoms, 36 k-points): from 20 s (4 steps) to 39 s (5 steps) on 16 vCPUs (AMD EPYC), summing to 3.5 min."]}}